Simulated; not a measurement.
{"formula": "Cu3NbSe2S2", "space_group": "Cmm2", "property": "point defect", "of": {"defect": "Nb on Cu's site", "site": ["Cu", "2a", 0, 0, 0]}, "method": {"name": "HSE06 supercell at one k-point, with the atoms held where r²SCAN left them after a search in PBEsol, and corrected for its size", "program": "VASP 6.6.1, with our DFT code for the band gap and the permittivities, and pydefect 0.10.1 for the correction"}, "notes": ["VASP then ran HSE06 on four of the defect's structures and on the perfect cell, with the atoms held. Those are the states that were stable in r²SCAN or might become so, with any other spin that lay lowest in PBEsol but that neither of the two could hold, and the hybrid hasn't tested any other charge. The valence-band top is the perfect cell's highest level, moved by r²SCAN's step from its k-point to the true top, and the gap of 2.3 eV is HSE06's by our DFT code.", "Where Nb has a partly filled d or f shell, its levels are less sure, since its structures and spins come from semilocal functionals, and a hybrid too can misplace such a shell.", "Each charge's spin was chosen at a k-point that splits degenerate levels, and in PBEsol unless another came close there, so a higher one may be the true one. Only the nearest neighbours are listed, so longer bonds may be left out.", "The remaining notes are on the crystal's structure and ground state.", "r²SCAN puts Cu's and Ag's filled d levels too high, so such a compound's gap is typically 0.6 to 1.1 eV too narrow, and can close."], "caution": "Some of these results are doubtful; see the notes after them.", "values": {"host_band_gap_eV": 2.32, "stable_charges": [1, 0, -1], "transition_levels": [{"charges": "+1/0", "above_valence_band_eV": 1.02, "below_conduction_band_eV": 1.29}, {"charges": "0/-1", "above_valence_band_eV": 1.92, "below_conduction_band_eV": 0.4}]}, "structure": {"cell": {"a": 7.763, "b": 8.004, "c": 5.568}, "sites": [["Cu", "2a", 0, 0, 0], ["Cu", "4c", 0.25, 0.25, 0.4815], ["Nb", "2a", 0, 0, 0.4952], ["Se", "4d", 0.2585, 0, 0.7445], ["S", "4e", 0, 0.2344, 0.2519]], "relaxed_in": "r²SCAN", "starting_structure": "a calculated one from the Materials Project"}, "ground_state": {"method": "r²SCAN", "program": "our DFT code", "energy_above_hull_meV_per_atom": 0, "magnetic_order": "none"}, "notes_on_the_results": {"notes": ["Charges from +4 to −2 were calculated, in a supercell of 48 atoms whose images lie 9.8 Å apart. There, at one mean-value k-point, away from Γ, VASP relaxed 26 defect structures with PBEsol, and then, with r²SCAN, the best at each charge that the defect held. A relaxation stops, often at its first step in the second functional, once it is predicted to gain under 4 meV more in the first or 8 meV in the second, and that gain is counted. One that runs out of steps may have up to 50 meV left. The size correction (after Kumagai and Oba) uses a static permittivity of 6.8 to 6.9 by axis. Of two sites it is on the one that is lowest at a charge of +4, by 0.30 eV in PBEsol. Its other charges were started only there, and on another site its levels may differ.", "As the Fermi level rises through the gap, the defect's charge goes from +1 to 0, then −1. (+1/0) lies 1.02 eV above the valence-band top and 1.29 eV below the conduction-band bottom. (0/−1) lies 1.92 eV above the valence-band top and 0.40 eV below the conduction-band bottom.", "Counting from the valence-band top, the study from r²SCAN's energies, in the same gap, has (+2/+1) at 0.21 eV; (+1/0) at 1.12 eV; (0/−1) at 1.95 eV.", "At a charge of +1, with one unpaired electron and 82% of the atoms' spin on three Nb, it has 2 S at 2.41 Å, 2 Se at 2.54 Å and 2 Nb at 2.84 to 2.88 Å, where Cu had 2 S at 2.34 Å, 2 Se at 2.46 Å and 2 Nb at 2.76 to 2.81 Å. At a charge of 0, with two unpaired electrons and 53% of the atoms' spin on one Nb, it has 2 S at 2.44 Å, 2 Se at 2.57 Å and 2 Nb at 2.84 to 2.87 Å, where Cu had 2 S at 2.34 Å, 2 Se at 2.46 Å and 2 Nb at 2.76 to 2.81 Å. At a charge of −1, with one unpaired electron and 74% of the atoms' spin on one Nb, it has 2 S at 2.42 Å, 2 Se at 2.55 Å and 2 Nb at 2.86 to 2.91 Å, where Cu had 2 S at 2.34 Å, 2 Se at 2.46 Å and 2 Nb at 2.76 to 2.81 Å.", "In r²SCAN another spin lay about as low at a charge of 0. The hybrid may not have been run with that spin, so such a charge may be more stable than it seems here."], "on_the_method": {"known_error": "This sort of defect wasn't checked systematically, but donors' levels deeper than 0.1 eV were 0.3 eV from measured ones on average, and anion vacancies' 0.5 eV."}}, "run_times": {"this_property": ["Our DFT code, r²SCAN single point (8 atoms, 48 k-points): 9 s on 4 vCPUs (AMD EPYC).", "Our DFT code, HSE06 single point with band energies (8 atoms, 54 k-points, bands at 7 k-points): 76 s on 16 vCPUs (AMD EPYC).", "Our DFT code, r²SCAN single point with band energies (8 atoms, 108 k-points, bands at 4 k-points): 10 s on 4 vCPUs (AMD EPYC).", "Our DFT code, r²SCAN DFPT Γ-point phonons, permittivity and Born charges with their ground state (8 atoms, 96 k-points, further k-points of its own for the field's response): 42 s on 16 vCPUs (AMD EPYC).", "pydefect, finite-size charge corrections, 27 runs: 2 to 4 s each on 4 vCPUs, summing to 63 s.", "Its runs, timed or not, include those on the perfect crystal, and the semilocal search for the defect's structures."]}}